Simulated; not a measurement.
{"material": "Ti₃Au on 3C-SiC(110)", "family": "contacts to silicon carbide", "design": {"semiconductor": "3C-SiC", "face": "(110)", "contact": "Ti3Au"}, "name": "Ti₃Au on 3C-SiC(110)", "semiconductor": "3C-SiC", "semiconductor_face": "(110)", "contact": "Ti3Au", "contact_structure": "relaxed from COD 1510314", "contact_space_group": "Pm-3n", "spin": "none, so any magnetic order is left out", "terminating_element": null, "segregated_element": null, "method": "Periodic cells of alternating semiconductor and contact, each with two interfaces and its own orientation of the contact, which takes the strain. The learned potential PET-MAD chose each cell's endings and arrangement. Our DFT code then relaxed all but the semiconductor's middle in r²SCAN (PAW, 480 eV). A barrier joins r²SCAN's Fermi level to the bulk's HSE06 band edges through the electrostatic potential in that middle, with spin–orbit coupling in the valence edge. It and the interface energy are means of the cell's two interfaces. The interface energy is against the bulk semiconductor and the strained contact, whose strain energy is the learned potential's, at the chemical potentials given, which are in the middle of any range that is left free, and against the pure element for any added atoms. That with no reservoir has each cell at the potentials that favour it least, of those that the two crystals allow. A relaxation has settled once its forces are under 0.12 eV/Å and the next step promises under 0.03 eV, or once they are under 0.35 eV/Å and two steps have gained under 0.03 eV.", "check_against_measurements": {"summary": "This method failed its comparison with measurements on such contacts. Against 8 published barriers of cleanly laid or reacted contacts on bare 6H-SiC, it was 0.39 eV off (root mean square), and 0.18 eV too high on average. Seven more, on oxygen-covered 3C-SiC, were 0.71 eV too low. Over all 15, the difference between two contacts was 0.51 eV off, which is worse than the 0.41 eV of predicting none, and had the right sign in only 12 of 23 pairs that differ by 0.2 eV or more. Most compounds, and interface energies, are unchecked. The calculated gaps are 0.11 to 0.14 eV under the measured ones in Hara's thesis (Kyoto University). So these values are this method's, and aren't known to be a real contact's.", "properties": {}}, "notes": ["with one cell, the barrier is that of the arrangement found, and another search could give a different one", "every interface is clean and at 0 K; the search lets the outer 3 to 4 Å of each crystal mix, which for a reactive metal can take up most or all of the contact, as that may be only 11 Å thick", "the search is short and can miss the lowest arrangement, and the barriers have no image lowering or band bending", "the k-mesh is shifted to leave out the zone's centre, so states at a band's very edge aren't sampled; a negative barrier means that the Fermi level lies in the band, and its size is rough", "VASP supplied the band edges' small steps from the k-mesh to the true extrema, and the spin–orbit shift"], "caution": "Some of these results are doubtful; see the notes after them.", "electron_barrier_eV": 0.03, "hole_barrier_eV": 2.19, "hse06_band_gap_eV": 2.22, "interface_energy_J_per_m2": 0.9, "interface_energy_with_no_reservoir_J_per_m2": 1.29, "values_are": "means over the cells", "cells_without_a_result": 0, "barrier_standard_error_eV": 0.31, "barrier_standard_error_is": "from the difference between a cell's two interfaces", "chemical_potentials_against_the_elements_eV": {"Si": -0.36, "C": -0.36, "Ti": -0.27, "Au": -0.8}, "cells": [{"contact_face": "(110)", "contact_strains_percent": [4.9, 4.9], "area_angstrom2": 40.2, "formula": "C45Au6Si44Ti24", "electron_barrier_eV": 0.03, "hole_barrier_eV": 2.19, "interface_energy_J_per_m2": 0.9, "rough_electron_barriers_at_the_semiconductors_upper_and_lower_faces_from_the_field_in_its_middle_eV": [0.34, -0.28], "k_mesh": [6, 4, 1], "largest_force_eV_per_angstrom": 0.069, "relaxation_settled": true, "thickest_mixed_layer_angstrom": 0.0, "contact_atoms": 30, "contact_atoms_over_3.6_angstrom_from_the_semiconductors": 16, "structure_from_the_learned_potential": {"lattice_angstrom": [[3.079, 4.354, 0.0], [-6.157, 4.354, 0.0], [1.508, 0.181, 35.268]], "species": ["Au", "Au", "Ti", "Ti", "Ti", "Ti", "Ti", "Ti", "C", "Si", "C", "Si", "C", "Si", "C", "C", "Si", "Si", "Si", "C", "C", "Si", "Si", "C", "C", "Si", "C", "C", "C", "Si", "Si", "Si", "Si", "C", "Si", "C", "Si", "C", "Si", "C", "Si", "C", "Si", "C", "Si", "C", "Si", "C", "Si", "C", "Si", "C", "Si", "C", "Si", "C", "Si", "C", "Si", "C", "Si", "C", "Si", "C", "Si", "C", "Si", "C", "Si", "C", "Si", "C", "Si", "C", "Si", "C", "Si", "C", "Si", "C", "Si", "C", "Si", "C", "Si", "C", "Si", "C", "Si", "C", "C", "Si", "Si", "Si", "C", "C", "C", "Ti", "Ti", "Ti", "Ti", "Ti", "Ti", "Au", "Au", "Ti", "Ti", "Ti", "Ti", "Ti", "Ti", "Au", "Au", "Ti", "Ti", "Ti", "Ti", "Ti", "Ti"], "cartesian_positions_angstrom": [[-2.244, 4.431, -15.055], [2.304, 4.426, -15.036], [-0.0, 2.531, -13.813], [0.059, 6.319, -13.796], [-3.08, 6.595, -13.541], [-4.557, 4.408, -13.243], [-1.539, 4.453, -12.518], [1.565, 4.392, -12.475], [-3.088, 3.365, -11.598], [-4.688, 6.376, -11.57], [-3.064, 7.649, -11.556], [-1.557, 2.206, -11.547], [0.006, 3.276, -11.521], [-1.504, 6.65, -11.507], [-1.53, 5.425, -10.045], [1.541, 5.41, -10.037], [-3.096, 4.378, -10.009], [-6.141, 4.336, -9.999], [0.003, 4.346, -9.977], [-4.628, 5.429, -9.961], [-3.073, 3.26, -8.493], [-1.538, 2.173, -8.472], [-1.537, 6.528, -8.471], [-3.08, 7.608, -8.472], [-0.003, 3.256, -8.465], [1.537, 2.178, -8.44], [-1.54, 1.084, -6.944], [-1.539, 5.441, -6.942], [-4.617, 5.437, -6.924], [-3.078, 4.351, -6.927], [0.002, -0.003, -6.92], [-0.002, 4.353, -6.918], [-1.54, 6.531, -5.385], [-3.077, 3.263, -5.397], [-4.618, 6.529, -5.379], [-3.08, 7.617, -5.392], [-1.539, 2.176, -5.386], [-0.0, 3.264, -5.392], [-3.079, 4.354, -3.848], [-1.539, 5.442, -3.848], [-6.157, 4.354, -3.848], [-4.618, 5.442, -3.848], [0.0, 4.354, -3.848], [-1.539, 1.088, -3.848], [-1.539, 6.531, -2.309], [-3.079, 3.265, -2.309], [-4.618, 6.531, -2.309], [-3.079, 7.619, -2.309], [-1.539, 2.177, -2.309], [0.0, 3.265, -2.309], [-3.079, 4.354, -0.77], [-1.539, 5.442, -0.77], [-6.157, 4.354, -0.77], [-4.618, 5.442, -0.77], [0.0, 4.354, -0.77], [-1.539, 1.088, -0.77], [-1.539, 6.531, 0.77], [-3.079, 3.265, 0.77], [-4.618, 6.531, 0.77], [-3.079, 7.619, 0.77], [-1.539, 2.177, 0.77], [0.0, 3.265, 0.77], [-3.079, 4.354, 2.309], [-1.539, 5.442, 2.309], [-6.157, 4.354, 2.309], [-4.618, 5.442, 2.309], [0.0, 4.354, 2.309], [-1.539, 1.088, 2.309], [-1.539, 6.531, 3.848], [-3.079, 3.265, 3.848], [-4.618, 6.531, 3.848], [-3.079, 7.619, 3.848], [-1.539, 2.177, 3.848], [0.0, 3.265, 3.848], [-3.077, 4.352, 5.384], [-1.542, 5.447, 5.396], [-6.159, 4.343, 5.397], [-4.619, 5.433, 5.397], [0.001, 4.36, 5.374], [-1.535, 1.087, 5.385], [-1.532, 2.194, 6.899], [0.018, 3.256, 6.907], [1.536, 2.16, 6.929], [-3.088, 3.252, 6.926], [-1.542, 6.513, 6.972], [-3.086, 7.604, 6.964], [0.022, 4.387, 8.402], [-1.533, 1.124, 8.436], [-3.062, 4.359, 8.433], [-1.525, 5.404, 8.445], [-4.637, 5.414, 8.496], [3.039, 4.344, 8.502], [1.528, 2.299, 9.944], [-1.574, 2.262, 9.957], [-0.004, 3.414, 10.013], [-2.92, 3.494, 10.102], [-3.236, 7.766, 10.156], [-1.477, 5.036, 10.517], [-4.664, 4.301, 10.758], [1.535, 4.53, 11.52], [-0.037, 2.392, 11.954], [-2.967, 2.783, 12.216], [-3.137, 6.429, 12.234], [-0.826, 4.636, 13.283], [-5.324, 4.57, 13.356], [1.622, 3.021, 14.187], [-1.571, 1.798, 14.25], [-1.518, 6.76, 15.026], [-3.066, 4.59, 14.942], [0.02, 0.766, 15.959], [-0.004, 4.052, 15.915], [-2.298, 2.407, 16.812], [-3.848, 6.771, 16.797], [-1.539, 5.127, 17.605], [-4.607, 4.04, 17.626], [1.547, 4.598, 18.671], [0.007, 2.426, 18.562], [-3.036, 3.03, 19.404], [-3.116, 6.146, 19.375]]}, "structure_relaxed_in_r2scan": {"lattice_angstrom": [[3.079, 4.354, 0.0], [-6.157, 4.354, 0.0], [1.513, 0.213, 35.204]], "species": ["Au", "Au", "Ti", "Ti", "Ti", "Ti", "Ti", "Ti", "C", "Si", "C", "Si", "C", "Si", "C", "C", "Si", "Si", "Si", "C", "C", "Si", "Si", "C", "C", "Si", "C", "C", "C", "Si", "Si", "Si", "Si", "C", "Si", "C", "Si", "C", "Si", "C", "Si", "C", "Si", "C", "Si", "C", "Si", "C", "Si", "C", "Si", "C", "Si", "C", "Si", "C", "Si", "C", "Si", "C", "Si", "C", "Si", "C", "Si", "C", "Si", "C", "Si", "C", "Si", "C", "Si", "C", "Si", "C", "Si", "C", "Si", "C", "Si", "C", "Si", "C", "Si", "C", "Si", "C", "Si", "C", "C", "Si", "Si", "Si", "C", "C", "C", "Ti", "Ti", "Ti", "Ti", "Ti", "Ti", "Au", "Au", "Ti", "Ti", "Ti", "Ti", "Ti", "Ti", "Au", "Au", "Ti", "Ti", "Ti", "Ti", "Ti", "Ti"], "cartesian_positions_angstrom": [[-2.302, 4.432, -15.055], [2.348, 4.406, -15.036], [-0.017, 2.574, -13.82], [0.044, 6.309, -13.795], [-3.057, 6.579, -13.528], [-4.585, 4.384, -13.263], [-1.562, 4.436, -12.518], [1.576, 4.367, -12.498], [-3.095, 3.363, -11.561], [-4.7, 6.345, -11.605], [-3.041, 7.664, -11.572], [-1.587, 2.19, -11.56], [-0.006, 3.259, -11.524], [-1.491, 6.635, -11.514], [-1.528, 5.437, -10.026], [1.541, 5.418, -10.027], [-3.094, 4.387, -10.004], [-6.139, 4.339, -10.01], [0.004, 4.343, -10.0], [-4.627, 5.44, -9.96], [-3.072, 3.267, -8.481], [-1.537, 2.176, -8.478], [-1.534, 6.534, -8.471], [-3.078, 7.613, -8.47], [-0.002, 3.263, -8.466], [1.537, 2.182, -8.451], [-1.538, 1.087, -6.94], [-1.538, 5.444, -6.935], [-4.617, 5.441, -6.922], [-3.077, 4.353, -6.927], [0.003, -0.002, -6.926], [-0.001, 4.355, -6.925], [-1.54, 6.532, -5.386], [-3.077, 3.264, -5.392], [-4.617, 6.529, -5.382], [-3.079, 7.619, -5.39], [-1.538, 2.176, -5.388], [0.001, 3.265, -5.391], [-3.079, 4.354, -3.848], [-1.539, 5.442, -3.848], [-6.157, 4.354, -3.848], [-4.618, 5.442, -3.848], [0.0, 4.354, -3.848], [-1.539, 1.088, -3.848], [-1.539, 6.531, -2.309], [-3.079, 3.265, -2.309], [-4.618, 6.531, -2.309], [-3.079, 7.619, -2.309], [-1.539, 2.177, -2.309], [0.0, 3.265, -2.309], [-3.079, 4.354, -0.77], [-1.539, 5.442, -0.77], [-6.157, 4.354, -0.77], [-4.618, 5.442, -0.77], [0.0, 4.354, -0.77], [-1.539, 1.088, -0.77], [-1.539, 6.531, 0.77], [-3.079, 3.265, 0.77], [-4.618, 6.531, 0.77], [-3.079, 7.619, 0.77], [-1.539, 2.177, 0.77], [0.0, 3.265, 0.77], [-3.079, 4.354, 2.309], [-1.539, 5.442, 2.309], [-6.157, 4.354, 2.309], [-4.618, 5.442, 2.309], [0.0, 4.354, 2.309], [-1.539, 1.088, 2.309], [-1.539, 6.531, 3.848], [-3.079, 3.265, 3.848], [-4.618, 6.531, 3.848], [-3.079, 7.619, 3.848], [-1.539, 2.177, 3.848], [0.0, 3.265, 3.848], [-3.075, 4.354, 5.39], [-1.541, 5.449, 5.391], [-6.159, 4.344, 5.402], [-4.617, 5.432, 5.392], [0.001, 4.36, 5.38], [-1.536, 1.089, 5.38], [-1.531, 2.195, 6.904], [0.021, 3.256, 6.906], [1.536, 2.158, 6.93], [-3.086, 3.257, 6.928], [-1.539, 6.518, 6.972], [-3.087, 7.604, 6.961], [0.018, 4.391, 8.404], [-1.532, 1.123, 8.431], [-3.05, 4.363, 8.442], [-1.522, 5.402, 8.429], [-4.637, 5.41, 8.494], [3.035, 4.341, 8.501], [1.524, 2.286, 9.944], [-1.566, 2.256, 9.967], [0.01, 3.42, 10.01], [-2.908, 3.495, 10.102], [-3.224, 7.731, 10.136], [-1.473, 5.096, 10.55], [-4.67, 4.288, 10.747], [1.524, 4.555, 11.532], [-0.011, 2.41, 11.94], [-2.999, 2.818, 12.217], [-3.135, 6.491, 12.185], [-0.792, 4.651, 13.282], [-5.359, 4.622, 13.347], [1.601, 3.05, 14.223], [-1.58, 1.851, 14.249], [-1.529, 6.791, 14.97], [-3.071, 4.62, 14.898], [0.021, 0.803, 15.922], [-0.023, 4.102, 15.89], [-2.304, 2.451, 16.765], [-3.849, 6.809, 16.761], [-1.53, 5.16, 17.574], [-4.629, 4.098, 17.59], [1.536, 4.625, 18.63], [-0.007, 2.448, 18.548], [-3.022, 3.036, 19.304], [-3.128, 6.214, 19.307]]}}], "notes_on_the_results": {"notes": ["at electron barriers under 0.02 eV the Fermi level is inside r²SCAN's own conduction band, whose electrons may hold the barrier up", "the search could add or remove atoms at the chemical potentials given, as if from a reservoir, and the interface energy includes what that gained; had the two crystals been their only source, with pure elements left over, the same cells would give 1.29 J/m², or less if those elements reacted in turn"]}, "run_times": ["structure search with the learned potential PET-MAD (119 atoms): 601 s on 16 vCPUs (Intel Xeon).", "r²SCAN relaxation in our DFT code (119 atoms): 170 s on 16 vCPUs (Intel Xeon).", "r²SCAN single point in our DFT code (119 atoms): 413 s on 16 vCPUs (Intel Xeon)."]}